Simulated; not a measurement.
{"formula": "Ca2I3Cl", "space_group": "C2/m", "property": "Bader charges", "method": {"name": "r²SCAN+rVV10, with Bader's analysis of the density", "program": "our DFT code", "known_error": "In our tests on over 100 crystals, our DFT code's and VASP's mean charges of an element differed by 0.01 e in the median, and by about 0.3 e at most, in perchlorates, where our DFT code's match a calculation with all the electrons."}, "notes": ["A Bader charge is not an oxidation state: in a salt it's usually smaller, and in an alloy it also counts how the atoms share the space.", "Our own script averages the atoms' charges, and gives any maximum of the density on a bond between two like atoms of a non-metal or metalloid to those atoms.", "The values leave out spin–orbit coupling.", "The remaining notes are on the crystal's structure and ground state.", "The gap of a halide in r²SCAN+rVV10 is typically 25 to 35% too narrow, by our tests.", "With spin–orbit coupling a gap in r²SCAN+rVV10 is usually too narrow, so it needn't be nearer the real one than the gap without."], "caution": "The crystal's structure or ground state is in some doubt; see the notes after the results.", "values": {"mean_charges_e": {"Ca": 1.54, "I": -0.75, "Cl": -0.82}, "mean_basin_volumes_Å3": {"Ca": 14.2, "I": 52.1, "Cl": 37.1}}, "structure": {"cell": {"a": 18.51, "b": 4.377, "c": 15.073, "beta": 131.35}, "sites": [["Ca", "4i", 0.2508, 0, 0.3721], ["Ca", "4i", 0.2442, 0, 0.8654], ["I", "4i", 0.1231, 0, 0.9384], ["I", "4i", 0.1188, 0, 0.4382], ["I", "4i", 0.3815, 0, 0.814], ["Cl", "4i", 0.3434, 0, 0.2856]], "relaxed_in": "r²SCAN+rVV10", "starting_structure": "a calculated one from the Alexandria database"}, "ground_state": {"method": "r²SCAN+rVV10", "program": "our DFT code", "energy_above_hull_meV_per_atom": 24, "magnetic_order": "none"}, "notes_on_the_results": {"notes": ["The basins leave out 3% of the cell, where the density is under 0.001 electrons per bohr³.", "The remaining notes are on the crystal's structure and ground state.", "The crystal's relaxation moved far from the starting structure."]}, "run_times": {"this_property": ["Our DFT code, r²SCAN+rVV10 single point with Bader charges (12 atoms, 96 k-points): 20 s on 16 vCPUs (Intel Xeon)."]}}